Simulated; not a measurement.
{"formula": "SrGeOSe2", "space_group": "P2_12_12_1", "property": "electric field gradients and quadrupole couplings", "method": {"name": "r²SCAN", "program": "dft", "known_error": "In our tests on 74 crystals, 83 quadrupole couplings of various elements lay typically 10% from the measured ones, and within 25% four times in five, though small ones can be far off."}, "notes": ["The gradients are for atoms at rest. Vzz is the tensor's principal value of largest size. A coupling is the size of eQVzz/h, for the isotope's tabulated quadrupole moment Q (Stone, IAEA, INDC(NDS)-0833, 2021). A site's number counts its element's sites in the structure's order.", "The remaining notes are on the crystal's structure and ground state.", "The gap in r²SCAN is typically 20 to 30% too narrow, by our tests."], "caution": "Some of these results are doubtful; see the notes after them.", "values": {"sites": {"Sr": {"Vzz_1e21_V_per_m2": -6.02, "asymmetry": 0.89, "isotope": "87Sr", "quadrupole_coupling_size_MHz": 44.4, "highest_NQR_line_MHz": 6.91}, "Ge": {"Vzz_1e21_V_per_m2": 6.06, "asymmetry": 0.85, "isotope": "73Ge", "quadrupole_coupling_size_MHz": 28.7, "highest_NQR_line_MHz": 4.5}, "O": {"Vzz_1e21_V_per_m2": 10.4, "asymmetry": 0.68, "Vzz_axis": "at 25° to its shortest bond (to Ge)", "isotope": "17O", "quadrupole_coupling_size_MHz": 6.43, "highest_NQR_line_MHz": 1.79}, "Se1": {"Vzz_1e21_V_per_m2": 36.7, "asymmetry": 0.04}, "Se2": {"Vzz_1e21_V_per_m2": 37.4, "asymmetry": 0.07}}}, "structure": {"cell": {"a": 4.695, "b": 8.38, "c": 12.666}, "sites": [["Sr", "4a", 0.0816, 0.0668, 0.146], ["Ge", "4a", 0.2325, 0.3393, 0.5671], ["O", "4a", 0.0209, 0.82, 0.0384], ["Se", "4a", 0.0777, 0.2502, 0.7297], ["Se", "4a", 0.079, 0.4132, 0.0324]], "relaxed_in": "r²SCAN", "starting_structure": "a calculated one from the Open Quantum Materials Database"}, "ground_state": {"method": "r²SCAN", "program": "dft", "energy_above_hull_meV_per_atom": 0, "magnetic_order": "none"}, "notes_on_the_results": {"notes": ["By Löwdin's projections, O's p orbital along the axis of Vzz holds 1.50 electrons, and the two across it 1.77 each on average. These counts move charge from anions to cations, so they compare only between sites with like neighbours, and to about 0.03 electron. In our tests such counts followed large changes of a gradient, but not always those of about 10%.", "Where the asymmetry is near 1, Vzz's sign and axis say little."]}, "run_times": {"this_property": ["r²SCAN single point with electric field gradients (20 atoms, 96 k-points): 14 s on 16 vCPUs (AMD EPYC).", "r²SCAN single point (20 atoms, 96 k-points): 29 s on 16 vCPUs (AMD EPYC).", "Together these used 11 vCPU-minutes."]}}